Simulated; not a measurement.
{"formula": "Sr5Pb3F", "space_group": "I4/mcm", "property": "orbital make-up of the electronic states", "method": {"name": "r²SCAN, with Löwdin's projections of the states", "program": "our DFT code", "known_error": "In our tests on 61 crystals, our DFT code and VASP agreed within 0.05 eV on a centre and 1 point on a share nine times in ten, but another choice of orbitals often changes a share by 10 to 60% of itself, and typically moves a centre by 0.1 eV, or by 0.3 for an early metal's d and 0.7 for a metal's p."}, "notes": ["Our DFT code projects the states on free atoms' orbitals, made orthogonal by Löwdin's method, and our own script averages over energy, so counts and shares are approximate.", "A shell's centre is the mean energy of the middle 80% of its filled states, over all its element's atoms, and its marks are the means around their 10% and 90% points. Its count includes its share of the bonds, so a formally empty shell has one too.", "What a shell has below the lowest energy that is counted, as in the 2s bands of N, O and F, is left out, so its count can be short.", "Energies are from the Fermi level, and states are counted down to −12 eV, or −17 for Pb 6s. A shell may have gaps between its marks, so its centre is a mean and needn't be a level. Weight in a distant band can pull a mark far out, and the centre too.", "Densities of states are of both spins, and are converged to about 5%, except beside narrow peaks and in dips. Those at the Fermi level are averaged over about 0.1 eV, so beside a steep edge they take in its tail.", "The rest of the states lies in shells that aren't named, such as most elements' outer s, or in no orbital, as between the atoms. Most metals' empty p shells aren't projected on, so their neighbours' counts and shares take in part of that weight.", "The empty d shell of Sr is projected on for the shares, and not for the counts.", "The d shell of Sr is wide enough to take in part of the neighbours' states, so its weight at the Fermi level can be too high.", "These states are calculated without spin–orbit coupling, which would split Pb 6p."], "caution": "The crystal's structure or ground state is in some doubt; see the notes after the results.", "structure": {"cell": {"a": 8.686, "c": 16.122}, "sites": [["Sr", "4c", 0, 0, 0], ["Sr", "16l", 0.1594, 0.6594, 0.1524], ["Pb", "4a", 0, 0, 0.25], ["Pb", "8h", 0.374, 0.874, 0], ["F", "4b", 0, 0.5, 0.25]], "relaxed_in": "r²SCAN", "starting_structure": "a calculated one from the Materials Project"}, "values": {"filled_shells": {"Pb 6s": {"electrons_per_atom": 1.8, "centre_eV": -7.98, "lower_mark_eV": -9.0, "upper_mark_eV": -6.7}, "Pb 6p": {"electrons_per_atom": 4.0, "centre_eV": -1.08, "lower_mark_eV": -2.3, "upper_mark_eV": -0.3}, "F 2p": {"electrons_per_atom": 5.8, "centre_eV": -7.07, "lower_mark_eV": -7.1, "upper_mark_eV": -7.0}}, "states_at_the_fermi_level_per_eV_per_atom": 0.45, "mean_states_per_eV_per_atom_in_ranges_from_the_fermi_level": {"−1.5 to 0 eV": 0.76, "−0.3 to 0 eV": 0.56, "0 to 0.3 eV": 0.37, "0 to 1.5 eV": 0.22}, "shares_at_the_fermi_level_percent": {"Pb 6p": 58, "Sr 4d": 38, "the rest": 3}, "states_at_the_fermi_level_per_eV_per_atom_of_its_element": {"Sr 4d": 0.31, "Pb 6s": 0.003, "Pb 6p": 0.79, "F 2p": 0.007}}, "ground_state": {"method": "r²SCAN", "program": "our DFT code", "energy_above_hull_meV_per_atom": 0, "magnetic_order": "ferromagnetic", "kind_of_order_is_decided_in_this_method": false}, "notes_on_the_results": {"notes": ["Within 1.5 eV of the Fermi level the density of states, per eV and atom and averaged over about 0.1 eV, is highest (1.18) at −0.60 eV. It stays above half of that from −1.23 to −0.18 eV. Unaveraged, it is under 0.002, as in a gap or a very light band, from about +0.27 to +0.97 eV.", "The remaining notes are on the crystal's structure and ground state.", "The magnetic order is undecided, since a rougher run with opposed spins, which are slight within the atomic spheres, ended near or below parallel spins and wasn't followed up. DFT often gives a metal weak moments that the real one lacks, so this one's may not be real.", "The moments vanish in a run with spin–orbit coupling, so the magnetic order that is given may exist only without it."]}, "run_times": {"this_property": ["Our DFT code, r²SCAN single point with density of states, 2 runs (18 atoms, 5×5×5 k-mesh, 9×9×9 k-mesh for the density of states, spin-polarised): 1.9 to 2.3 min each on 16 vCPUs (AMD EPYC).", "Of these, the runs added for the analysis of the shells (methods run: r²SCAN) used 31 vCPU-minutes.", "Of these, the runs added for the analysis of the Fermi level (methods run: r²SCAN) used 37 vCPU-minutes.", "A calculation may also rest on runs that weren't added for it."]}}